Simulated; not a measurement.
{"material": "amorphous SiO₂/largely crystalline HfO₂ with an oxide layer of 50% Ca and 50% Ga", "family": "dipole layers between amorphous silica and largely crystalline hafnia", "design": {"dopant": "Ca", "codopant": "Ga", "share": 50}, "added_cations_1e14_per_cm2": {"Ca": 3.63, "Ga": 3.63}, "method": "Learned potentials made this structure. NEP89 quenched the two films, and PET-MAD relaxed them, and then, with every mass set to 25 u, melted the middle of the stack at 5000 K, held it at 3200 K for 4.5 ps, cooled it to 1400 K in 9 ps and then to 100 K, and relaxed it. r²SCAN at 500 eV (PAW, Γ point, dipole correction) then relaxed it for up to 12 steps, towards 0.12 eV/Å. Atoms tagged 0 stayed where the potentials put them, and those tagged 2 moved as one body. The undoped stacks' and crystalline oxides' values were calculated beforehand in the DFT code, with the same PAW files. A threshold shift is the vacuum step of a blank, which is the same stack with a layer of HfO₂, less this stack's.", "check_against_measurements": "This method missed its check: for six elements, differences between mean shifts were 0.32 V off, where 0.25 was allowed and predicting no change gives 0.44. That supports a large change's direction, and not its size. The other quantities are unchecked. No measured shift was compared for Ca. No measured shift was compared for Ga.", "limits": "There is no silicon channel, gate metal or fixed charge, and the layer was put at the interface by hand. The potentials have no explicit long-range electrostatics. PET-MAD's energies favour large dipoles more than r²SCAN's do, so it probably exaggerates differences between layers. The slab's free faces can set its gap. The melt's height is fixed by an assumed volume for each oxide, which the added thickness mostly repeats.", "note": "This is one small glass. Its step scatters from glass to glass by 0.6 to 1.2 V, depending on the layer, so only the mean of many is a prediction. A state's shares are as the DFT code divides it among the atoms, and another division would give other shares.", "zero_of_the_shifts": "The blank only adds HfO₂ to HfO₂, which should shift nothing, yet its vacuum step lies 0.26 ± 0.05 V from that of the stack with no layer, for an unknown cause. So the zero of these shifts is unsure by about that much, and those from the blank were mostly more negative than the measured ones.", "threshold_shift_of_all_cells_V": {"mean": -0.454, "standard_error": 0.081, "cells": 127, "mean_from_the_stack_with_no_layer": -0.193}, "r2SCAN": {"vacuum_step_hafnia_less_silica_eV": -1.876, "slab_gap_eV": 3.662, "highest_filled_state_shares": {"O": 0.95, "Si": 0.02, "Hf": 0.01, "Ga": 0.0, "Ca": 0.02}, "lowest_empty_state_shares": {"O": 0.41, "Si": 0.0, "Hf": 0.59, "Ga": 0.0, "Ca": 0.0}, "threshold_shift_V": 0.785, "largest_force_left_eV_per_angstrom": 0.071, "dopants": {"Ca": {"effective_coordination_number": 4.6, "oxygen_bond_angstrom": 2.313, "share_of_its_oxygens_on_Si": 0.5, "share_of_its_oxygens_on_Hf": 0.56}, "Ga": {"effective_coordination_number": 4.1, "oxygen_bond_angstrom": 1.856, "share_of_its_oxygens_on_Si": 0.6, "share_of_its_oxygens_on_Hf": 0.4}}, "Si_O_Si_bridges": 40, "oxygens_on_one_Si": 16, "O_O_bonds": 0}, "structure_from_the_learned_potentials": {"cell_angstrom": [10.5, 10.5, 29.0], "elements": "O O O Si O O Si Si O O O O O O Si O O Si Si O O O Si O O Si Si Si Si O O O Si Si O O O O O O O O O Si O Si O O O O O O Si Si Si O Si O Si O Si O O Si O Si Si O O O O O O O Hf Hf O O O Hf O O O Hf O Hf Hf O O O O Hf O Hf O O Hf O Hf O Hf O O Hf O Hf O O O O O O Hf O O O O Hf Hf Hf O O O O O Hf O Hf O O O Hf Hf Hf O O Hf O Hf O O O O O Ga O O Ca O Ca Ca Ga O O O Ga O O Ca Ga O O", "tags": "010101000100110001111001111100000010100001110011001100111000000011110011212111122111122221111111211112222122122221112211222111121211211221221121111111111111111111", "positions_angstrom": [[1.491, 1.993, 9.109], [2.285, 4.087, 10.666], [9.067, 2.102, 5.603], [5.996, 6.891, 17.916], [9.126, 8.83, 7.761], [1.974, 5.624, 12.835], [10.117, 4.784, 8.485], [3.852, 3.66, 6.772], [1.049, 8.034, 7.828], [3.276, 6.163, 14.98], [8.272, 7.332, 5.76], [5.706, 0.946, 8.33], [7.13, 1.982, 10.274], [0.245, 10.136, 9.284], [5.2, 6.271, 7.387], [8.322, 10.027, 5.566], [3.523, 3.583, 8.332], [0.835, 0.895, 10.135], [1.953, 4.107, 12.256], [0.369, 3.663, 12.415], [8.023, 7.789, 11.196], [2.605, 4.09, 5.86], [10.39, 8.672, 8.763], [1.872, 0.174, 11.209], [9.668, 5.98, 12.15], [7.351, 2.489, 11.799], [6.869, 8.89, 10.911], [9.705, 4.446, 11.603], [1.323, 4.971, 6.234], [8.034, 4.657, 5.957], [4.728, 7.453, 6.381], [4.507, 6.543, 8.834], [7.152, 0.854, 9.081], [3.943, 8.838, 6.677], [3.318, 8.487, 10.802], [4.949, 4.838, 6.682], [10.054, 4.622, 10.048], [9.481, 3.463, 7.781], [6.614, 1.457, 5.884], [8.233, 0.871, 7.862], [0.058, 4.29, 5.495], [7.581, 10.026, 9.94], [2.986, 3.134, 13.09], [4.188, 8.036, 9.501], [1.112, 4.947, 7.862], [1.286, 8.006, 6.215], [10.141, 1.51, 10.966], [3.922, 2.12, 10.398], [4.82, 10.1, 6.25], [6.773, 6.34, 7.648], [8.23, 3.834, 11.789], [10.261, 7.666, 10.034], [9.26, 3.594, 6.164], [5.319, 1.043, 6.74], [2.794, 2.935, 9.605], [0.896, 4.745, 15.105], [3.017, 9.724, 11.884], [9.29, 6.03, 7.845], [9.034, 8.709, 6.136], [0.013, 8.662, 5.487], [8.076, 6.075, 6.764], [2.578, 8.879, 5.826], [1.52, 6.485, 5.737], [8.101, 0.973, 6.239], [5.681, 8.384, 10.012], [1.767, 5.978, 14.433], [9.587, 7.439, 11.497], [10.235, 8.55, 12.494], [3.565, 8.89, 8.256], [4.25, 2.17, 6.344], [6.651, 9.572, 12.325], [8.005, 1.41, 12.84], [6.709, 5.294, 22.807], [2.28, 0.526, 19.15], [3.997, 5.531, 22.907], [3.712, 9.277, 18.888], [2.503, 3.54, 19.661], [2.652, 5.425, 17.57], [8.067, 4.591, 17.286], [4.113, 1.628, 22.946], [8.021, 0.179, 22.949], [5.785, 3.985, 15.781], [7.358, 4.017, 19.708], [8.794, 8.622, 19.026], [4.777, 7.579, 18.773], [6.778, 7.221, 22.12], [1.214, 3.487, 21.338], [5.075, 7.244, 23.34], [10.294, 3.411, 22.926], [5.088, 0.297, 19.334], [4.23, 9.849, 17.002], [9.384, 5.088, 15.717], [2.564, 8.963, 13.256], [0.562, 10.062, 17.193], [8.076, 1.215, 20.56], [9.713, 8.576, 17.066], [9.371, 9.001, 22.742], [1.988, 8.629, 17.809], [3.701, 5.158, 19.249], [7.367, 9.53, 17.673], [9.175, 1.697, 18.818], [7.837, 7.979, 23.513], [8.124, 6.104, 20.976], [8.987, 5.031, 22.5], [5.504, 1.878, 21.513], [3.8, 1.882, 19.081], [2.527, 2.038, 21.864], [4.707, 5.318, 21.092], [10.132, 1.335, 17.021], [2.142, 4.944, 22.344], [2.791, 10.42, 23.106], [8.296, 8.935, 21.031], [6.199, 3.8, 21.358], [7.498, 6.982, 18.598], [4.569, 2.148, 17.293], [10.198, 7.214, 19.484], [10.07, 6.691, 22.986], [3.986, 8.858, 22.576], [7.896, 8.427, 15.855], [5.954, 0.351, 16.908], [4.444, 3.578, 23.421], [5.305, 10.439, 23.066], [7.832, 3.218, 22.405], [8.596, 9.869, 14.566], [2.242, 6.49, 19.875], [8.957, 5.244, 19.142], [5.026, 3.435, 19.487], [9.198, 1.723, 22.283], [8.534, 6.714, 15.112], [0.019, 0.273, 22.894], [10.008, 10.24, 19.066], [6.394, 3.581, 17.768], [6.641, 0.038, 21.44], [1.252, 6.767, 18.081], [7.335, 1.774, 17.835], [2.69, 7.271, 22.802], [1.5, 0.142, 21.373], [10.238, 5.687, 17.47], [1.106, 6.748, 21.595], [5.611, 8.692, 21.173], [0.174, 1.711, 20.809], [10.399, 5.062, 20.939], [0.648, 8.717, 21.709], [3.038, 9.266, 20.83], [6.761, 3.099, 14.567], [6.14, 9.461, 15.208], [5.384, 5.379, 18.033], [9.696, 1.466, 14.778], [8.549, 3.499, 14.745], [3.562, 4.144, 15.77], [4.195, 8.253, 15.232], [0.869, 8.822, 13.957], [9.899, 3.462, 19.049], [0.784, 10.192, 15.187], [5.948, 2.831, 12.654], [4.199, 2.04, 12.168], [6.102, 7.332, 16.396], [0.906, 7.275, 14.884], [9.124, 10.351, 11.748], [6.944, 0.019, 13.875], [6.447, 1.368, 15.114], [4.199, 0.226, 12.407]]}, "structure_after_r2SCAN": {"cell_angstrom": [10.5, 10.5, 29.0], "elements": "O O O Si O O Si Si O O O O O O Si O O Si Si O O O Si O O Si Si Si Si O O O Si Si O O O O O O O O O Si O Si O O O O O O Si Si Si O Si O Si O Si O O Si O Si Si O O O O O O O Hf Hf O O O Hf O O O Hf O Hf Hf O O O O Hf O Hf O O Hf O Hf O Hf O O Hf O Hf O O O O O O Hf O O O O Hf Hf Hf O O O O O Hf O Hf O O O Hf Hf Hf O O Hf O Hf O O O O O Ga O O Ca O Ca Ca Ga O O O Ga O O Ca Ga O O", "tags": "010101000100110001111001111100000010100001110011001100111000000011110011212111122111122221111111211112222122122221112211222111121211211221221121111111111111111111", "positions_angstrom": [[1.491, 1.993, 9.109], [2.247, 4.12, 10.618], [9.067, 2.102, 5.603], [5.633, 6.841, 17.562], [9.126, 8.83, 7.761], [1.75, 5.726, 12.704], [10.117, 4.784, 8.485], [3.852, 3.66, 6.772], [1.049, 8.034, 7.828], [3.107, 5.971, 14.802], [8.272, 7.332, 5.76], [5.706, 0.946, 8.33], [7.088, 2.117, 10.108], [0.242, 10.138, 9.278], [5.2, 6.271, 7.387], [8.322, 10.027, 5.566], [3.523, 3.583, 8.332], [0.879, 0.858, 10.146], [1.832, 4.19, 12.178], [0.283, 3.667, 12.352], [8.074, 7.914, 11.202], [2.605, 4.09, 5.86], [10.39, 8.672, 8.763], [2.007, 0.127, 11.098], [9.54, 5.987, 12.128], [7.213, 2.545, 11.651], [6.845, 8.875, 10.802], [9.618, 4.465, 11.572], [1.323, 4.971, 6.234], [8.034, 4.657, 5.957], [4.728, 7.453, 6.381], [4.507, 6.543, 8.834], [7.152, 0.854, 9.081], [3.943, 8.838, 6.677], [3.607, 8.544, 10.854], [4.949, 4.838, 6.682], [10.032, 4.641, 10.041], [9.481, 3.463, 7.781], [6.614, 1.457, 5.884], [8.233, 0.871, 7.862], [0.058, 4.29, 5.495], [7.602, 10.13, 10.04], [2.866, 3.246, 13.061], [4.286, 8.063, 9.455], [1.112, 4.947, 7.862], [1.286, 8.006, 6.215], [10.241, 1.405, 11.096], [3.886, 2.135, 10.383], [4.82, 10.1, 6.25], [6.773, 6.34, 7.648], [8.158, 3.835, 11.721], [10.279, 7.642, 10.017], [9.26, 3.594, 6.164], [5.319, 1.043, 6.74], [2.765, 2.95, 9.584], [0.538, 4.836, 14.892], [3.13, 9.768, 11.882], [9.29, 6.03, 7.845], [9.034, 8.709, 6.136], [0.013, 8.662, 5.487], [8.076, 6.075, 6.764], [2.578, 8.879, 5.826], [1.52, 6.485, 5.737], [8.101, 0.973, 6.239], [5.859, 8.396, 9.663], [1.569, 5.994, 14.339], [9.607, 7.447, 11.481], [10.299, 8.521, 12.475], [3.565, 8.89, 8.256], [4.25, 2.17, 6.344], [6.244, 9.358, 12.176], [7.71, 1.338, 12.614], [6.062, 5.299, 22.456], [1.77, 0.585, 18.431], [3.35, 5.536, 22.556], [3.347, 9.227, 18.57], [1.959, 3.503, 19.325], [2.119, 5.479, 17.226], [7.585, 4.593, 16.979], [3.467, 1.633, 22.595], [7.374, 0.184, 22.598], [5.4, 3.956, 15.487], [6.821, 4.005, 19.407], [8.388, 8.642, 18.746], [4.468, 7.632, 18.388], [6.132, 7.226, 21.769], [0.568, 3.492, 20.987], [4.429, 7.249, 22.989], [9.648, 3.416, 22.575], [4.605, 0.322, 19.084], [3.898, 9.801, 16.712], [9.017, 5.071, 15.472], [2.587, 8.99, 13.212], [0.317, 10.181, 17.084], [7.473, 1.195, 20.221], [9.444, 8.575, 16.872], [8.725, 9.006, 22.391], [1.643, 8.62, 17.569], [3.119, 5.129, 18.874], [7.054, 9.566, 17.381], [8.686, 1.681, 18.554], [7.191, 7.984, 23.162], [7.477, 6.109, 20.625], [8.34, 5.036, 22.15], [4.858, 1.883, 21.162], [3.303, 1.867, 18.727], [1.881, 2.042, 21.514], [4.061, 5.323, 20.741], [9.673, 1.315, 16.809], [1.496, 4.948, 21.993], [2.145, 10.425, 22.755], [7.65, 8.94, 20.68], [5.552, 3.804, 21.008], [7.122, 6.986, 18.252], [4.125, 2.129, 16.961], [9.725, 7.197, 19.246], [9.424, 6.696, 22.635], [3.34, 8.863, 22.225], [7.646, 8.434, 15.591], [5.591, 0.334, 16.577], [3.798, 3.583, 23.07], [4.658, 10.444, 22.716], [7.185, 3.223, 22.054], [8.282, 9.853, 14.264], [1.718, 6.49, 19.555], [8.427, 5.249, 18.842], [4.484, 3.446, 19.132], [8.552, 1.728, 21.932], [8.323, 6.74, 14.829], [-0.627, 0.278, 22.543], [9.654, 10.237, 18.918], [5.917, 3.581, 17.47], [5.994, 0.043, 21.09], [0.746, 6.835, 17.737], [6.872, 1.781, 17.521], [2.043, 7.276, 22.451], [0.854, 0.146, 21.022], [9.759, 5.655, 17.238], [0.46, 6.754, 21.244], [4.965, 8.697, 20.822], [-0.449, 1.72, 20.475], [9.759, 5.063, 20.617], [0.002, 8.722, 21.358], [2.428, 9.408, 20.436], [6.46, 3.112, 14.341], [5.856, 9.445, 14.986], [4.908, 5.389, 17.72], [9.345, 1.426, 14.613], [8.247, 3.45, 14.529], [3.195, 3.885, 15.422], [3.979, 8.093, 15.006], [0.884, 8.904, 13.929], [9.386, 3.446, 18.764], [0.572, 10.311, 15.048], [5.814, 2.988, 12.462], [4.093, 2.153, 12.146], [5.864, 7.256, 16.048], [0.945, 7.383, 14.922], [9.096, 10.301, 11.828], [6.553, -0.016, 13.587], [6.073, 1.363, 14.798], [4.182, 0.369, 12.519]]}, "run_times": ["melt and quench of 2 cells with the learned potential PET-MAD, 64 runs (162 atoms): 1,924 to 5,153 s each on 4 vCPUs (AMD EPYC, Intel Xeon).", "r²SCAN relaxation, 127 runs (162 atoms): 104 to 951 s each on 16 vCPUs (AMD EPYC, Intel Xeon).", "HSE06 single point, 4 runs (162 atoms): 453 to 1,264 s each on 16 vCPUs (AMD EPYC, Intel Xeon)."]}